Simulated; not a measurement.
{"material": "amorphous In₆₆Zn₁₈W₁₆ oxide", "family": "amorphous oxide semiconductors", "design": {"base": "In", "second": "Zn", "second_percent": 18, "third": "W", "third_percent": 16, "fourth": null, "fourth_percent": 0}, "nominal_atomic_percent": {"In": 24.91, "O": 62.26, "W": 6.04, "Zn": 6.79}, "method": "The learned potential PET-MAD-S 1.6 cooled 6 melts of about 100 atoms (starting temperature 3100 to 3300 K) at 68 to 72 K/ps, with its pressure corrected to DFT's, to 45% of their starting temperature, and then to 300 K in a few ps. r²SCAN+rVV10 then relaxed each glass's atoms and volume at 0 K. Springs kept the hot anions from pairing. So fast a quench leaves more disorder than a real glass has, and the composition may really crystallise or unmix. VASP then calculated the cells in r²SCAN+rVV10 at one k-point, without spin. A cell counts as relaxed if no force is over 0.15 eV/Å. A learned potential proposes how the ions follow a strain or a field, and directions in which it slides are pinned. That can leave one cell's modulus a fifth too high. The moduli are Voigt's averages, an upper bound. Neighbours are counted within 1.32 times the cation's usual distance to its three nearest anions, and their means are over the cations. The mean bond length averages each kind of bond's median. The formation energy is from the elements' crystals and molecules, whose runs had their own cutoff and k-meshes, with no correction. The electrons' responses are plain r²SCAN's. ε∞ is from our DFT code, by perturbation theory on a 3×3×3 mesh, with the cells as VASP had relaxed them. The ions' part of κ is VASP's, with Born charges from a finite field at one k-point. The spectrum is VASP's, of independent electrons on a 3×3×3 mesh, with the empty bands raised by HSE06's shift. Tauc's line is fitted where α is 30,000 to 200,000 per cm, and no gap is given where it ends well below the cells' lowest transitions. The index is at 633 nm, from our DFT code's ε∞, with that spectrum's dispersion.", "check_against_measurements": {"summary": "Against measurements on dense films and bulk glasses of oxides and oxynitrides, this method's mean error, and its root-mean-square error in a change, were: density 1% low and 5% (45 cases); Young's modulus 18% low and 21% (29 cases); index 1% high and 3% (34 cases); dielectric constant κ 3% low and 37% (76 cases); Tauc gap 13% low and 23% (31 cases, and 1 with no value). Over amorphous materials of all sorts, they were 1% high and 2% for 50 bond lengths, and 1% high and 13% for 53 coordination numbers. No formation energy or thermal conductivity was compared. Those cases had ε∞ from VASP's finite field at one k-point, so the index and κ with our DFT code's ε∞ haven't been compared with measurements.", "properties": {"density": {"bar": "met", "least_change_taken_as_resolved": "12%"}, "Young's modulus": {"bar": "missed, with an error in a change of 21% (23% among films), against a bar of 11% and 64% for predicting no change", "least_change_taken_as_resolved": "26%"}, "refractive index": {"bar": "missed, with an error in a change of 4.1% among films, against a bar of 3.5% and 19% for predicting no change", "least_change_taken_as_resolved": "7%"}, "dielectric constant κ": {"bar": "missed, with an error in a change of 37% (45% among films), against a bar of 15% and 90% for predicting no change", "least_change_taken_as_resolved": "57%"}, "mean bond length": {"bar": "missed, with an error in a change of 2.7% among films, against a bar of 2% and 22% for predicting no change", "least_change_taken_as_resolved": "4%"}, "mean coordination number": {"bar": "missed, with an error in a change of 13% (15% among films), against a bar of 10% and 69% for predicting no change", "least_change_taken_as_resolved": "17%"}}}, "density_g_per_cm3": {"mean": 6.852, "standard_error": 0.03, "cells": 6}, "youngs_modulus_gpa": {"mean": 97.246, "standard_error": 3.908, "cells": 6}, "refractive_index": {"mean": 2.15, "standard_error": 0.007, "cells": 4}, "static_dielectric_constant": {"mean": 16.919, "standard_error": 0.403, "cells": 4}, "tauc_gap_ev": {"mean": 3.127, "standard_error": 0.085, "cells": 4}, "mean_coordination": {"mean": 5.366, "standard_error": 0.039, "cells": 6}, "mean_bond_length_angstrom": {"mean": 2.085, "standard_error": 0.004, "cells": 6}, "formation_energy_ev_per_atom": {"mean": -1.867, "standard_error": 0.005, "cells": 6}, "reuss_lower_bound_on_youngs_modulus_gpa": 92.387, "neighbours": {"In": {"O": {"number": 5.633, "median_distance_angstrom": 2.153}}, "O": {"In": {"number": 2.259, "median_distance_angstrom": 2.153}, "W": {"number": 0.516, "median_distance_angstrom": 1.877}, "Zn": {"number": 0.481, "median_distance_angstrom": 1.991}}, "W": {"O": {"number": 5.361, "median_distance_angstrom": 1.877}}, "Zn": {"O": {"number": 4.39, "median_distance_angstrom": 1.991}}}, "spectrum": {"note": "Near and below the gap it includes the defect states that so fast a quench leaves.", "photon_energy_ev": [2.1, 2.6, 3.1, 3.6, 4.1, 4.6, 5.1, 5.6, 6.1], "epsilon_2": [0.0, 0.0, 0.03, 0.305, 0.855, 1.707, 2.685, 3.383, 3.649]}, "notes_on_the_results": {"remarks": ["HSE06's highest filled and lowest empty levels at Γ, which may be a defect's, lie 3.09, 2.90, 2.91, 3.07 eV apart in the cells. It puts the six levels on each side of the gap 1.09 eV further apart, on average, than r²SCAN does.", "Tauc's line is fitted to the cells' mean r²SCAN spectrum of independent electrons, raised by that much, where α is 30,000 to 200,000 cm⁻¹. α first reaches 10,000 cm⁻¹ at 3.40 eV and 100,000 cm⁻¹ at 4.30 eV.", "The cells' own indices are 2.168, 2.135, 2.155, 2.141, and those cells' mean density is 6.855 g/cm³."]}, "run_times": ["r²SCAN response to a field in our DFT code, 4 runs (98 to 103 atoms): 29 to 35 s each on one H100."]}